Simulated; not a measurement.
{"formula": "Mg3Ag4Zn", "space_group": "I4/mmm", "property": "Bader charges", "method": {"name": "r²SCAN, with Bader's analysis of the density", "program": "our DFT code", "known_error": "In our tests on over 100 crystals, our DFT code's and VASP's mean charges of an element differed by 0.01 e in the median, and by about 0.3 e at most, in perchlorates, where our DFT code's match a calculation with all the electrons."}, "notes": ["A Bader charge is not an oxidation state: in a salt it's usually smaller, and in an alloy it also counts how the atoms share the space.", "Our own script averages the atoms' charges, and gives any maximum of the density on a bond between two like atoms of a non-metal or metalloid to those atoms.", "Electrons between the atoms, as in an electride, count as an atom's unless the density has a maximum there."], "values": {"mean_charges_e": {"Mg": 1.56, "Ag": -1.2, "Zn": 0.1}, "mean_basin_volumes_Å3": {"Mg": 6.1, "Ag": 26.1, "Zn": 15.3}}, "structure": {"cell": {"a": 4.578, "c": 13.193}, "sites": [["Mg", "2a", 0, 0, 0], ["Mg", "4e", 0, 0, 0.253], ["Ag", "8g", 0, 0.5, 0.1202], ["Zn", "2b", 0, 0, 0.5]], "relaxed_in": "r²SCAN", "starting_structure": "a calculated one from the Alexandria database"}, "ground_state": {"method": "r²SCAN", "program": "our DFT code", "energy_above_hull_meV_per_atom": 6, "magnetic_order": "none"}, "run_times": {"this_property": ["Our DFT code, r²SCAN single point with Bader charges (8 atoms, 800 k-points): 19 s on 4 vCPUs (AMD EPYC)."]}}